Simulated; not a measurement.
{"formula": "SrIn2N2", "space_group": "P6_3/mmc", "property": "lattice thermal conductivity", "of": {"temperature_K": 600}, "method": {"name": "the phonons' Boltzmann equation with three-phonon, four-phonon and isotope scattering, and wave-like tunnelling between branches, on forces from r²SCAN", "program": "The DFT code, phono3py 4.13 and FourPhonon 1.3, with our own scripts for the force constants", "known_error": "In our test of r²SCAN near 300 K on 7 crystals with such strongly damped phonons, it was typically a factor of 1.4 from the measured value, and mostly too low."}, "notes": ["The crystal is taken as perfectly ordered, and any mixing of its elements on one kind of site, as in a solid solution, would usually lower the conductivity, and greatly if their masses differ widely.", "The conductivity is a mean over directions, for the perfect lattice as it is at 0 K, whether or not that survives to this temperature.", "The force constants were fitted to the forces in 68 randomly displaced supercells, with Born charges found by perturbation theory with r²SCAN.", "The strongest bonds set the cubic forces' share, which says little of a loosely held atom.", "The carriers' medians are weighted by the heat that each mode carries, and that of the free path needn't be the product of the other two. These medians follow whichever modes still carry the heat, so more scattering can raise them.", "Branches are counted from the lowest at each wavevector.", "The phonons' mesh has 867 wavevectors, and a listed mode's share of the heat is that of all its equivalent wavevectors together. The modes nearest Γ also stand for the longer waves that the mesh misses, so their shares, and those of the lowest frequencies, depend on the mesh.", "Tunnelling between branches is in the conductivity, and is left out of the shares of the heat and of the medians.", "Wavevectors q are in the reciprocal axes of the conventional cell."], "caution": "Some of these results are doubtful; see the notes after them.", "structure": {"cell": {"a": 3.51, "c": 16.485}, "sites": [["Sr", "2a", 0, 0, 0], ["In", "4f", "1/3", "2/3", 0.1652], ["N", "4f", "1/3", "2/3", 0.6019]], "relaxed_in": "r²SCAN", "starting_structure": "a guess, made by putting other elements into another crystal's structure, and relaxing or resizing it with learned potentials"}, "values": {"conductivity_W_per_m_K": 6.5, "conductivity_by_axis_W_per_m_K": {"a": 7.3, "b": 7.3, "c": 4.9}, "isotopically_pure_conductivity_W_per_m_K": 6.5, "conductivity_in_100_nm_grains_W_per_m_K": 4.7, "conductivity_by_axis_within_one_100_nm_grain_W_per_m_K": {"a": 5.4, "b": 5.4, "c": 3.2}, "frequency_below_which_heat_is_carried_in_100_nm_grains_cm-1": {"50%": 98, "90%": 167}, "percent_of_heat_by_the_lowest_three_branches_in_100_nm_grains": 30, "lattice_thermal_diffusivity_mm2_per_s": 2.9, "isochoric_heat_capacity_MJ_per_m3_K": 2.26, "heat_carriers": {"median_free_path_nm": 18, "median_speed_km_per_s": 2.6, "median_lifetime_ps": 6.6, "percent_of_heat_capacity_that_carries_half_the_heat": 2.0}, "frequency_below_which_heat_is_carried_cm-1": {"50%": 75, "90%": 158}, "percent_of_heat_by_frequency_cm-1": {"0 to 20": 6, "20 to 40": 17, "40 to 60": 18, "60 to 80": 12, "80 to 100": 11, "100 to 120": 9, "120 to 140": 9, "140 to 160": 10, "160 to 180": 5, "over 180": 5}, "percent_of_heat_by_branch": {"1": 14, "2": 15, "3": 10, "4": 9, "5": 12, "6": 2, "7 to 30": 39}, "modes_that_carry_the_most_heat": [{"branch": 3, "at": "q = (1/17, 0, 0)", "equivalent_wavevectors": 6, "frequency_cm-1": 35, "speed_km_per_s": 5.3, "lifetime_ps": 39, "percent_of_heat": 5.0}, {"branch": 5, "at": "q = (1/17, 0, 1/3)", "equivalent_wavevectors": 12, "frequency_cm-1": 48, "speed_km_per_s": 4.8, "lifetime_ps": 20, "percent_of_heat": 4.0}, {"branch": 2, "at": "q = (1/17, 0, 1/3)", "equivalent_wavevectors": 12, "frequency_cm-1": 33, "speed_km_per_s": 3.4, "lifetime_ps": 37, "percent_of_heat": 3.6}, {"branch": 1, "at": "q = (1/17, 0, 0)", "equivalent_wavevectors": 6, "frequency_cm-1": 17, "speed_km_per_s": 2.7, "lifetime_ps": 100, "percent_of_heat": 3.3}, {"branch": 2, "at": "q = (1/17, 0, 0)", "equivalent_wavevectors": 6, "frequency_cm-1": 21, "speed_km_per_s": 3.2, "lifetime_ps": 63, "percent_of_heat": 2.9}, {"branch": 5, "at": "q = (0, 0, 1/3)", "equivalent_wavevectors": 2, "frequency_cm-1": 41, "speed_km_per_s": 5.9, "lifetime_ps": 35, "percent_of_heat": 2.3}, {"branch": 1, "at": "q = (1/17, 0, 1/3)", "equivalent_wavevectors": 12, "frequency_cm-1": 27, "speed_km_per_s": 2.9, "lifetime_ps": 28, "percent_of_heat": 1.9}, {"branch": 5, "at": "q = (1/17, 1/17, 1/3)", "equivalent_wavevectors": 12, "frequency_cm-1": 65, "speed_km_per_s": 4.5, "lifetime_ps": 12, "percent_of_heat": 1.7}], "heat_capacity_weighted_anharmonic_linewidth_percent_of_frequency": 4.2, "cubic_forces_at_classical_thermal_displacements_percent_of_harmonic": 24, "four_phonon_percent_of_heat_carrying_phonons_scattering": 10, "tunnelling_percent_of_conductivity": 4}, "ground_state": {"method": "r²SCAN", "program": "dft", "energy_above_hull_meV_per_atom": 0, "magnetic_order": "none"}, "notes_on_the_results": {"notes": ["The conductivity would be 13% higher without four-phonon scattering, and 5% lower in the relaxation-time approximation.", "Our own correction for the longest sound waves, which phono3py's mesh samples poorly, gives 10% of the conductivity.", "The grains' walls are taken to scatter every phonon. The conductivity in grains includes 0.24 W/(m K) of tunnelling, which was calculated again with the walls' scattering added to the modes' widths. The values by axis within one grain include tunnelling.", "Tunnelling isn't calculated again for the mean values without four-phonon scattering and with one isotope of each element, but is held at 0.24 W/(m K).", "By the fitted force constants, the lowest optical mode at Γ is 39 cm⁻¹, moving the atoms mostly perpendicular to c, with 65% of its kinetic energy on In and 28% on Sr; and the lowest mode of the waves that double the cell, at A, is 26 cm⁻¹, moving the atoms mostly perpendicular to c, with 67% of its kinetic energy on In and 26% on Sr. Under 40 cm⁻¹ the fit can be off by tens of cm⁻¹, and can hide a weak instability. A mode can be low because its atoms are heavy, so these shares needn't show which atom is held most loosely.", "At 600 K its phonons are strongly damped. Heat then also shifts their frequencies, which is left out, and can change the value by a third or more.", "A separate calculation of its harmonic spectrum, by frozen waves, found no imaginary mode at its own wavevectors.", "The remaining notes are on the crystal's structure and ground state.", "At its size, the gap in r²SCAN is typically 20 to 40% too narrow, by our tests, and can be under half the real one."]}, "run_times": {"this_property": ["Drawing of randomly displaced supercells: 1 s on 4 vCPUs (AMD EPYC).", "r²SCAN single point, 44 runs: from 11 s (30 atoms, 9 k-points) to 26 s (50 atoms, 6 k-points) on 4 vCPUs (AMD EPYC), summing to 14 min.", "r²SCAN single point, 28 runs: from 7 s to 27 s (both of those: 40 atoms, 10 k-points) on 16 vCPUs, summing to 5.5 min.", "r²SCAN DFPT permittivity and Born charges with their ground state (10 atoms, 363 k-points, further k-points of its own for the field's response): 22 s on 16 vCPUs (AMD EPYC).", "phono3py and FourPhonon, phonon Boltzmann transport with three-phonon scattering and randomly sampled four-phonon processes, after a fit of force constants to given forces (10 atoms, 867 three-phonon q-points): 2.2 min on 16 vCPUs (AMD EPYC).", "Together these used 3.1 vCPU-hours."]}}